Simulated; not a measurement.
{"formula": "VMoSe2S2", "space_group": "P-6m2", "property": "Bader charges", "method": {"name": "r²SCAN+rVV10, with Bader's analysis of the density", "program": "our DFT code", "known_error": "In our tests on over 100 crystals, our DFT code's and VASP's mean charges of an element differed by 0.01 e in the median, and by about 0.3 e at most, in perchlorates, where our DFT code's match a calculation with all the electrons."}, "notes": ["A Bader charge is not an oxidation state: in a salt it's usually smaller, and in an alloy it also counts how the atoms share the space.", "Our own script averages the atoms' charges, and gives any maximum of the density on a bond between two like atoms of a non-metal or metalloid to those atoms.", "Electrons between the atoms, as in an electride, count as an atom's unless the density has a maximum there.", "The remaining notes are on the crystal's structure and ground state.", "Without a U, r²SCAN+rVV10 can turn an insulating sulfide or selenide with moments into a metal, as r²SCAN did GaV₄S₈ in our tests, though most such metals had no gap in HSE06 either.", "r²SCAN+rVV10 can give a metal moments that are too large, or that the real one lacks, and can choose the wrong order."], "caution": "The crystal's structure or ground state is in some doubt; see the notes after the results.", "values": {"mean_charges_e": {"V": 1.53, "Mo": 1.04, "Se": -0.5, "S": -0.78}, "mean_basin_volumes_Å3": {"V": 9.1, "Mo": 13.5, "Se": 23.3, "S": 22.9}}, "structure": {"cell": {"a": 3.249, "c": 12.573}, "sites": [["V", "1a", 0, 0, 0], ["Mo", "1d", "1/3", "2/3", 0.5], ["Se", "2g", 0, 0, 0.3667], ["S", "2h", "1/3", "2/3", 0.1163]], "relaxed_in": "r²SCAN+rVV10", "starting_structure": "a calculated one, made by putting other elements into a structure from the Materials Project or the Crystallography Open Database and relaxing it with the learned potential PET-OMat"}, "ground_state": {"method": "r²SCAN+rVV10", "program": "our DFT code", "energy_above_hull_meV_per_atom": 39, "magnetic_order": "ferromagnetic", "kind_of_order_is_decided_in_this_method": false}, "notes_on_the_results": {"notes": ["The remaining notes are on the crystal's structure and ground state.", "The crystal's relaxation moved far from the starting structure.", "The crystal's relaxation began in space group Amm2 with 6 atoms in the primitive cell, and ended within 0.03 Å of the higher symmetry of space group P-6m2.", "The magnetic order is undecided, since the lowest states are too close to rank with confidence."]}, "run_times": {"this_property": ["Our DFT code, r²SCAN+rVV10 single point with Bader charges (6 atoms, 756 k-points, spin-polarised): 55 s on 16 vCPUs (AMD EPYC)."]}}